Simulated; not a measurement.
{"formula": "CsNiBr4", "space_group": "C2/m", "property": "relaxed structure and formation energy", "method": {"name": "r²SCAN+U+rVV10 (U = 2.4 eV on Ni)", "program": "dft", "known_error": "On oxides and halides with a U in our tests, it missed measured formation enthalpies by 0.03 eV per atom and volumes by 2% on average. Its competing phases and elements may have used any of our builds. Put on one zero, their energies agreed within 0.13 meV per atom in nine of ten, but about one magnetic run in fifty ended in another state."}, "notes": ["A learned potential took the relaxation's first steps, and DFT finished it. No distortion of lower symmetry was looked for, except any that an order of spins or orbitals brings, so the crystal may be unstable against one.", "The hull is built from a list of measured and predicted phases of these elements, in the same method. Most of those were relaxed by a learned potential and then loosely by DFT, which in a few left the potential's cell as it was.", "The energies of the metals with a U, and of O₂, F₂ and Cl₂, each have a shift that is fitted to measured formation enthalpies.", "The states at the Fermi level are averaged over about 0.1 eV.", "A label such as Br1 counts that element's sites, in the structure's order.", "The formation energy is relative to bcc Cs, Ni's fitted energy and solid Br₂.", "Our list of phases has no other structure of this formula, so none was compared.", "r²SCAN+U+rVV10 can choose the wrong magnetic order, or give one to a crystal that really has none."], "caution": "Some of these results are doubtful; see the notes after them.", "values": {"formation_energy_eV_per_atom": -0.908, "energy_above_hull_meV_per_atom": 157, "band_gap_eV": 0.0, "states_at_fermi_level_per_eV_per_atom": 0.27, "unenhanced_sommerfeld_coefficient_mJ_per_K2_per_mol_of_atoms": 0.63, "density_g_per_cm3": 4.46, "volume_Å3_per_atom": 31.73, "magnetic_order": "antiferromagnetic", "kind_of_order_is_decided_in_this_method": false, "net_moment_μB_per_formula_unit": 0.0, "dimensions_of_bonding": 3, "is_polar": false, "nearest_neighbours_Å": {"Ni–Br": 2.38, "Cs–Br": 3.52}, "neighbours": {"Cs": "12 Br at 3.52 to 3.93 Å [CsBr₁₂ anticuboctahedron]", "Ni": "5 Br (2 at 2.38, 2 at 2.44 and 1 at 2.46 Å) [NiBr₅ square pyramid]", "Br1": "2 Ni at 2.44 Å (94° apart) and 2 Cs at 3.87 Å", "Br2": "1 Ni at 2.46 Å and 4 Cs (2 at 3.52, 1 at 3.68 and 1 at 3.71 Å)", "Br3": "1 Ni at 2.38 Å and 3 Cs (1 at 3.80, 1 at 3.82 and 1 at 3.93 Å)"}, "shortest_distances_of_other_pairs_Å": {"Ni–Ni": 3.58}, "lowest_mixture_of_other_formulas": [{"formula": "CsNiBr3", "space_group": "P6_3/mmc", "share_of_atoms": 0.556, "formation_energy_eV_per_atom": -1.27, "structure_is_from": "the Materials Project"}, {"formula": "CsBr4", "space_group": "P2_1/c", "share_of_atoms": 0.278, "formation_energy_eV_per_atom": -0.894, "structure_is_by_analogy": true}, {"formula": "NiBr2", "space_group": "R-3m", "share_of_atoms": 0.167, "formation_energy_eV_per_atom": -0.666, "structure_is_from": "the Materials Project"}], "energy_above_that_mixture_meV_per_atom": 157}, "structure": {"cell": {"a": 18.164, "b": 7.042, "c": 6.22, "beta": 106.82}, "sites": [["Cs", "4i", 0.1943, 0, 0.2109], ["Ni", "4i", 0.4254, 0, 0.1347], ["Br", "4g", 0, 0.2638, 0], ["Br", "4i", 0.3092, 0, 0.8111], ["Br", "8j", 0.111, 0.2549, 0.6516]], "relaxed_in": "r²SCAN+U+rVV10 (U = 2.4 eV on Ni)", "before_relaxation": {"source": "a calculated one from the Alexandria database", "space_group": "C2/m", "cell": {"a": 18.858, "b": 7.556, "c": 6.899, "beta": 110.66}, "sites": [["Cs", "4i", 0.2057, 0, 0.1919], ["Ni", "4i", 0.4279, 0, 0.1113], ["Br", "4g", 0, 0.2888, 0], ["Br", "4i", 0.3107, 0, 0.7943], ["Br", "8j", 0.1096, 0.276, 0.7134]]}}, "notes_on_the_results": {"notes": ["The crystal's relaxation moved far from the starting structure.", "Through its 5 Br, Ni shares an edge with 1 Ni. That count leaves out Cs.", "The magnetic order is undecided, since the lowest states are too close to rank with confidence.", "Occupations of the d shells' natural orbitals, out of 1 for each spin, with U = 2.4 eV on Ni: Ni, majority 1.00 × 4, 0.91 and minority 1.00 × 3, 0.31, 0.19.", "The electrons with a U may settle in several states, and this is the lowest that a search found in this cell.", "It has no gap, as the valence and conduction bands overlap, by at least 0.33 eV.", "The crystal comes out as a metal with its U, which suits insulators: a U favours moments, and an order of charges or orbitals that would open a gap can be missed."]}, "run_times": {"relaxation_and_ground_state": ["The learned potential PET-OMat, first guess at the structure, which DFT may not use (12 atoms): 7 s on 4 vCPUs (AMD EPYC).", "r²SCAN+U+rVV10 single point, 3 runs (12 atoms): from 27 s (24 k-points, spin-polarised) to 39 s (75 k-points, light settings) on 4 vCPUs (Intel Xeon), summing to 95 s.", "r²SCAN+U+rVV10 single point, 26 runs (spin-polarised): from 8 s (24 atoms, 9 k-points, light settings) to 75 s (48 atoms, 32 k-points, light settings) on 16 vCPUs (Intel Xeon), summing to 11 min.", "r²SCAN+U+rVV10 search for the lowest filling of the orbitals, 2 runs (spin-polarised, light settings): 49 s (24 atoms, 4 k-points) and 53 s (12 atoms, 9 k-points) on 4 vCPUs (Intel Xeon).", "r²SCAN+U+rVV10 relaxation, 2 runs (12 atoms, spin-polarised): 28 s (48 k-points, 8 steps) and 40 s (108 k-points, 6 steps) on 16 vCPUs (Intel Xeon).", "r²SCAN+U+rVV10 single point with band energies, 3 runs (24 atoms, 120 k-points, spin-polarised): from 47 s (bands at 35 k-points) to 1.8 min (bands at 24 k-points) on 16 vCPUs (Intel Xeon), summing to 4.0 min.", "Together these used 4.4 vCPU-hours."]}}